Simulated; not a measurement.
{"formula": "CsRb2MnBr5", "space_group": "I4/mcm", "property": "magnetic ordering temperature, exchange couplings and magnons", "method": {"name": "r²SCAN+U+rVV10 (U = 1.7 eV on Mn) fit to collinear orders' energies, with a classical Monte Carlo", "program": "The DFT code and UppASD 6.0.2", "known_error": "On oxides and fluorides with a U it was mostly too low, and came within a quarter of the measured ordering temperature for 7 of 9 in our first test but only 1 of 11 in a second, where it gave 0.1 to 2 times the measured one, and it was far too high for a ferromagnetic iodide."}, "notes": ["These values belong to the calculated collinear order, which may well not be the real one, and another order would have others.", "The couplings are from the energies of collinear orders, with the relaxed crystal held. 10 runs were made, in cells of up to 36 atoms. The k-meshes have 8 to 16 points.", "The magnons are from linear spin-wave theory without anisotropy.", "The Curie–Weiss temperature is much rougher than an ordering temperature, and can have the wrong sign where couplings compete.", "A coupling's neighbours are the number of such pairs that an atom of its first site has, on average.", "With the same couplings, quantum spins S would have mean-field and Curie–Weiss temperatures (S + 1)/S times as large as these classical ones.", "With a U the couplings and magnons may still be too strong. Classical spins order too low, which can hide that in the temperature.", "The remaining notes are on the crystal's structure and ground state.", "In our tests on five chlorides and bromides, the gap in r²SCAN with a U was up to 1.5 eV too narrow.", "r²SCAN+U+rVV10 can choose the wrong magnetic order, or give one to a crystal that really has none."], "caution": "The crystal's structure or ground state is in some doubt; see the notes after the results.", "values": {"neel_temperature_K": 1.0, "mean_field_temperature_K": 1.6, "curie_weiss_temperature_K": -1.6, "model_keeps_the_order": true, "magnon_bandwidth_meV": 0.16, "fastest_magnon_speed_km_per_s": 0.15, "slowest_magnon_speed_km_per_s": 0.07, "mean_spins_with_what_they_induce_μB": {"Mn": 5.0}, "chief_couplings": [{"pair": "Mn–Mn", "distance_Å": 6.48, "neighbours": 4, "spins": "opposed", "J_meV": -0.04}, {"pair": "Mn–Mn", "distance_Å": 7.61, "neighbours": 2, "spins": "opposed", "J_meV": -0.13}]}, "structure": {"cell": {"a": 9.164, "c": 15.219}, "sites": [["Cs", "4a", 0, 0, 0.25], ["Rb", "8h", 0.1564, 0.6564, 0], ["Mn", "4b", 0, 0.5, 0.25], ["Br", "4c", 0, 0, 0], ["Br", "16l", 0.1504, 0.6504, 0.3523]], "relaxed_in": "r²SCAN+U+rVV10 (U = 1.7 eV on Mn)", "starting_structure": "a calculated one from the Alexandria database"}, "ground_state": {"method": "r²SCAN+U+rVV10", "program": "dft", "energy_above_hull_meV_per_atom": 7, "magnetic_order": "antiferromagnetic", "kind_of_order_is_decided_in_this_method": false}, "notes_on_the_results": {"notes": ["They are fitted to E = −Σ J e·e over pairs of unit vectors, so a positive J favours parallel spins. There are 3 couplings, out to 9.2 Å, which take in those of longer bonds. Of the couplings, 1 is too small to tell from none, and taken as none. The fit misses the energies by 0.01 meV per spin, where those energies span 0.42 meV per spin.", "All of one atom's couplings add up to: Mn +0.41 meV. In such a sum each counts as positive where it favours this order. In the model, parallel spins lie 0.41 meV per spin above this order, with the structure held.", "In the model this order is stable against every small turn, so no spiral, canting or other order lies lower.", "The remaining notes are on the crystal's structure and ground state.", "The magnetic order is undecided, since the lowest states are too close to rank with confidence.", "The gap depends on the order: in r²SCAN+U+rVV10 and on the same k-points, another state, with a net moment of 5.0 μB per formula unit, has a gap that is 0.14 eV narrower."]}, "run_times": {"this_property": ["r²SCAN+U+rVV10 single point, 2 runs (18 atoms, 16 k-points, spin-polarised): 32 to 35 s each on 4 vCPUs (Intel Xeon).", "r²SCAN+U+rVV10 single point, 8 runs (36 atoms, spin-polarised): from 8 s (8 k-points) to 40 s (15 k-points) on 16 vCPUs, summing to 2.8 min.", "UppASD, classical Heisenberg Monte Carlo temperature scan with the model's ground state and spin waves (2 spins and 6 couplings per cell, supercells of some thousands of spins): 21 s on 16 vCPUs (AMD EPYC).", "Together these used 55 vCPU-minutes."]}}